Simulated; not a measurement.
{"formula": "Sr2TeS", "space_group": "R-3m", "property": "relaxed structure and formation energy", "method": {"name": "r²SCAN+rVV10", "program": "dft", "known_error": "On compounds with a large volume per atom in our tests, it missed measured formation enthalpies by 0.06 eV per atom and volumes by 1.7% on average. Its competing phases and elements may have used any of our builds. Put on one zero, their energies agreed within 0.13 meV per atom in nine of ten, but about one magnetic run in fifty ended in another state."}, "notes": ["A learned potential took the relaxation's first steps, and DFT finished it. No distortion of lower symmetry was looked for, except any that an order of spins or orbitals brings, so the crystal may be unstable against one.", "The values with spin–orbit coupling rest on a further run, with no atom moved. All the others leave it out.", "The hull is built from a list of measured and predicted phases of these elements, in the same method. Most of those were relaxed by a learned potential and then loosely by DFT, which in a few left the potential's cell as it was.", "The formation energy is relative to fcc Sr (ferromagnetic in r²SCAN+rVV10, unlike the real metal; the moments lower that metal by about 8 meV per Sr atom), trigonal Te and orthorhombic S₈.", "Our list of phases has no other structure of this formula, so none was compared.", "The gap in r²SCAN+rVV10 is typically 20 to 30% too narrow, by our tests.", "With spin–orbit coupling a gap in r²SCAN+rVV10 is usually too narrow, so it needn't be nearer the real one than the gap without."], "values": {"formation_energy_eV_per_atom": -2.223, "energy_above_hull_meV_per_atom": 42, "cohesive_energy_eV_per_atom": 4.59, "band_gap_eV": 1.98, "gap_is_direct": false, "least_direct_gap_eV": 2.63, "density_g_per_cm3": 4.37, "volume_Å3_per_atom": 31.84, "magnetic_order": "none", "formation_energy_with_spin_orbit_eV_per_atom": -2.218, "band_gap_with_spin_orbit_eV": 1.75, "least_direct_gap_with_spin_orbit_eV": 2.54, "dimensions_of_bonding": 3, "is_polar": false, "nearest_neighbours_Å": {"Sr–S": 3.07, "Sr–Te": 3.27}, "neighbours": {"Sr": "3 S at 3.07 Å and 3 Te at 3.27 Å [SrS₃Te₃ octahedron, angles 86 to 93°]", "Te": "6 Sr at 3.27 Å", "S": "6 Sr at 3.07 Å"}, "lowest_mixture_of_other_formulas": [{"formula": "SrS", "space_group": "Fm-3m", "share_of_atoms": 0.5, "formation_energy_eV_per_atom": -2.489, "structure_is_from": "the Materials Project"}, {"formula": "SrTe", "space_group": "Fm-3m", "share_of_atoms": 0.5, "formation_energy_eV_per_atom": -2.04, "structure_is_from": "the Materials Project"}], "energy_above_that_mixture_meV_per_atom": 42}, "structure": {"cell": {"a": 4.47, "c": 22.08}, "sites": [["Sr", "6c", 0, 0, 0.2421], ["Te", "3a", 0, 0, 0], ["S", "3b", 0, 0, 0.5]], "relaxed_in": "r²SCAN+rVV10", "before_relaxation": {"source": "a calculated one from the Alexandria database", "space_group": "R-3m", "cell": {"a": 4.504, "c": 22.292}, "sites": [["Sr", "6c", 0, 0, 0.2421], ["Te", "3a", 0, 0, 0], ["S", "3b", 0, 0, 0.5]]}}, "notes_on_the_results": {"notes": ["Through its 3 Te and 3 S, Sr shares edges with 12 Sr, and corners with 6 Sr (Sr–S/Te–Sr 180°).", "No moments survive from a start with parallel spins.", "The band gap is indirect, from Γ to the zone-boundary point k = (0, 0.5, 1). The least direct gap lies at the zone-boundary point k = (0, 0.5, 1). Here k is in the reciprocal axes of the conventional cell."]}, "run_times": {"relaxation_and_ground_state": ["The learned potential PET-MAD, first guess at the structure, which DFT may not use (4 atoms): 10 s on 4 vCPUs (Intel Xeon).", "r²SCAN+rVV10 single point, 3 runs (4 atoms): from 5 s (49 k-points) to 8 s (338 k-points) on 4 vCPUs (AMD EPYC), summing to 19 s.", "r²SCAN+rVV10 relaxation (4 atoms, 75 k-points, 4 steps): 7 s on 4 vCPUs (AMD EPYC).", "r²SCAN+rVV10 single point with band energies, 2 runs (4 atoms, 75 k-points): 6 s (bands at 8 k-points) and 7 s (bands at 69 k-points) on 4 vCPUs (AMD EPYC).", "r²SCAN+rVV10+SOC single point with band energies (4 atoms, 49 k-points, bands at 10 k-points): 7 s on 4 vCPUs (AMD EPYC).", "r²SCAN+rVV10+SOC single point with band energies (4 atoms, 49 k-points, with a search for the band edges over many further k-points): 6 s on 16 vCPUs (AMD EPYC).", "Together these used 5.3 vCPU-minutes."]}}